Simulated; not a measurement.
{"material": "P4/mmm TiAl(001) on P6₃/mmc AuSn(10-10)", "family": "joints between two conductors", "design": {"substrate": "AuSn", "film": "TiAl", "fit": 1}, "method": "One abrupt interface between two stoichiometric slabs in vacuum, at 0 K, with the film strained to the substrate. Indices are on the axes of each space group's standard setting. Each crystal was relaxed beforehand in r²SCAN+rVV10 in VASP. The learned potential PET-MAD ranked its faces and endings, and with D3 chose the arrangement, and but for magnetic metals and some other magnets set the film's thinning and inner displacements and each slab's far face, which DFT holds as they are. r²SCAN+rVV10 in our DFT code (PAW, 480 eV, dipole correction) relaxed up to 6 Å on each side of the interface, and the same atoms of each slab alone, for up to three pairs of endings. The values are those of the pair with the highest work of separation less the cost of its two cuts, which is the potential's less what the bare slabs gain in DFT.", "check_against_measurements": {"summary": "The works were compared with published values for 30 pairs. The 6 pairs of solid elements, whose values rest on estimated surface energies, were 0.27 J/m² off (root mean square), but the 24 of a metal on a carbide, nitride or boride, mostly measured as liquid drops and then raised by 28% (the median by which the solid metals' calculated surface energies exceed their liquids' measured surface tensions), were 1.3 J/m² too high on average, and their differences hardly beat predicting none (1.15 against 1.26 J/m²). The work functions of 41 faces, nearly all of elements, were 0.31 eV off, and 0.11 eV too low on average. Works between other compounds, and the distance, are unchecked. About a fifth of the library was added after this comparison: most of its magnets, ordered alloys and semimetals, every crystal of over 24 atoms, and those with Pr, Nd or a noble gas.", "properties": {"work of separation": {"bar": "missed, with an error in a change of 1.18 J/m², against a bar of 0.45 and 1.44 for predicting no change", "least_change_taken_as_resolved": "1.45 J/m²"}, "contact potential": {"bar": "missed, with an error in a change of 0.41 eV, against a bar of 0.30 and 0.82 for predicting no change", "least_change_taken_as_resolved": "0.45 eV"}}}, "warnings": ["Nothing tests how far the two crystals would react in time, or whether this interface could be grown. Other faces, endings or oxygen contents can give very different values."], "caution": "Some of these results are doubtful; see the notes after them.", "substrate": {"formula": "AuSn", "space_group": "P6_3/mmc", "lattice_lengths_A": [4.334, 4.334, 5.586], "face": "(10-10)", "cells_in_the_ending": 1, "outer_planes_before_relaxing": "Sn, Au₂ at 1.3 Å, Sn at 2.5 Å", "on_the_relaxed_bare_face": "each element's outermost atom lies at a depth of 0.0 Å for Sn and 1.2 Å for Au", "bare_work_function_eV": 4.37}, "film": {"formula": "TiAl", "space_group": "P4/mmm", "lattice_lengths_A": [2.806, 2.806, 4.061], "face": "(001)", "cells_in_the_ending": 1, "outer_planes_before_relaxing": "Ti, Al at 2.0 Å", "on_the_relaxed_bare_face": "each element's outermost atom lies at a depth of 0.0 Å for Ti and 1.9 Å for Al", "note": "The lattice lengths are the unstrained crystal's, and the bare levels the strained film's.", "bare_work_function_eV": 4.61}, "fit": "6 cells of TiAl(001) on 2 of AuSn(10-10), with [100] along [0001], in 48.4 Å² and 68 atoms; the film is strained by +3.0% and −0.5% in the plane and −1.4% along its normal", "values": {"work_of_separation_J_per_m2": 3.56, "shortest_distance_across_A": 2.77, "contact_potential_eV": 0.24}, "standard_errors": {}, "definitions": {"work_of_separation_J_per_m2": "The energy to part the interface into two relaxed slabs, with the film still strained.", "shortest_distance_across_A": "The shortest distance between an atom of the substrate and one of the film.", "contact_potential_eV": "The film's work function less the substrate's, on the bare faces that join."}, "search": ["the learned potential PET-MAD, with D3's dispersion, relaxed 32 placings of 2 pairs of endings, and has a work of separation of 3.61 J/m² for this one", "AuSn ends, before relaxing and in one cell of its face, in Sn, Au₂ at 1.3 Å, Sn at 2.5 Å", "TiAl ends, before relaxing and in one cell of its face, in Ti, Al at 2.0 Å"], "other_endings": ["in the same DFT with TiAl ending in Al, Ti at 2.0 Å, which ranks 1.65 J/m² behind: contact potential −0.24 eV and work of separation 1.93 J/m², with a bare work function of 4.13 eV for TiAl and Al–Au nearest across (its joined cell's furthest atom, of Au, moved 1.85 Å; less sure, for a rearranged joined cell)"], "bonding": "shortest distance across 2.77 Å (Ti–Au, the film's atom first); contacts within 1.17 times their covalent radii and 0.7 Å of both atoms' shortest: Ti–Au 24.8 per nm² at 2.77–2.90 Å, Ti–Sn 24.8 per nm² at 2.95–3.09 Å", "structure": {"cell_A": [[0.0, 5.586, 0.0], [-8.669, 0.0, 0.0], [0.0, 0.0, 38.4]], "symbols": "Sn Au Au Sn Sn Au Au Sn Sn Au Au Sn Sn Au Au Sn Sn Au Au Sn Sn Au Au Sn Sn Au Au Sn Sn Au Au Sn Al Ti Al Ti Al Ti Al Ti Al Ti Al Ti Al Ti Al Ti Al Ti Al Ti Al Ti Al Ti Al Ti Al Ti Al Ti Al Ti Al Ti Al Ti", "substrate_atoms": 32, "positions_from_the_learned_potential_A": [[-4.31, 1.4, 6.81], [-2.15, 5.58, 7.96], [-2.15, 2.8, 7.95], [-8.65, 4.19, 9.07], [-2.17, 1.4, 10.45], [-4.33, 0.0, 11.61], [-4.33, 2.79, 11.61], [-2.17, 4.19, 12.86], [-4.33, 1.4, 14.11], [-2.2, 5.58, 15.37], [-2.19, 2.8, 15.37], [-0.06, 4.23, 16.94], [-1.47, 1.45, 19.49], [-4.44, 4.24, 19.68], [-4.31, 1.44, 19.84], [-1.69, 4.24, 19.56], [-8.65, 1.4, 6.81], [-6.48, 5.58, 7.96], [-6.48, 2.8, 7.95], [-4.32, 4.19, 9.07], [-6.5, 1.4, 10.45], [-8.67, 0.0, 11.61], [-8.67, 2.79, 11.61], [-6.5, 4.19, 12.86], [-8.67, 1.4, 14.11], [-6.52, 5.54, 15.32], [-6.5, 2.82, 15.29], [-4.3, 4.19, 16.8], [-5.75, 1.4, 17.53], [-0.11, 1.45, 17.08], [-7.33, 1.44, 19.8], [-7.23, 4.23, 19.57], [-1.52, 4.24, 31.59], [-2.96, 2.84, 29.72], [-1.52, 4.24, 27.71], [-2.96, 2.84, 25.74], [-1.52, 4.24, 23.76], [-2.95, 2.85, 21.81], [-7.3, 4.24, 31.59], [-0.07, 2.84, 29.72], [-7.3, 4.24, 27.71], [-0.07, 2.84, 25.74], [-7.31, 4.24, 23.75], [-0.09, 2.85, 21.79], [-4.41, 4.24, 31.59], [-5.85, 2.84, 29.72], [-4.41, 4.24, 27.71], [-5.85, 2.84, 25.74], [-4.41, 4.24, 23.75], [-5.85, 2.85, 21.82], [-1.52, 1.45, 31.59], [-2.96, 0.05, 29.72], [-1.52, 1.45, 27.71], [-2.96, 0.05, 25.74], [-1.51, 1.45, 23.76], [-2.95, 0.05, 21.81], [-7.3, 1.45, 31.59], [-0.07, 0.05, 29.72], [-7.3, 1.45, 27.71], [-0.07, 0.05, 25.74], [-7.3, 1.45, 23.75], [-0.09, 0.04, 21.79], [-4.41, 1.45, 31.59], [-5.85, 0.05, 29.72], [-4.41, 1.45, 27.71], [-5.85, 0.05, 25.73], [-4.41, 1.45, 23.76], [-5.85, 0.05, 21.82]], "relaxed_positions_A": [[-4.31, 1.4, 6.81], [-2.15, 5.58, 7.96], [-2.15, 2.8, 7.95], [-8.65, 4.19, 9.07], [-2.17, 1.4, 10.45], [-4.33, 0.0, 11.61], [-4.33, 2.79, 11.61], [-2.17, 4.19, 12.86], [-4.33, 1.4, 14.11], [-2.2, 5.59, 15.37], [-2.2, 2.8, 15.37], [-0.04, 4.23, 16.89], [-1.51, 1.45, 19.5], [-4.45, 4.24, 19.78], [-4.37, 1.45, 19.9], [-1.69, 4.24, 19.56], [-8.65, 1.4, 6.81], [-6.48, 5.58, 7.96], [-6.48, 2.8, 7.95], [-4.32, 4.19, 9.07], [-6.5, 1.4, 10.45], [-8.67, 0.0, 11.61], [-8.67, 2.79, 11.61], [-6.5, 4.19, 12.86], [-8.67, 1.4, 14.11], [-6.5, 5.55, 15.3], [-6.49, 2.83, 15.3], [-4.3, 4.2, 16.86], [-5.75, 1.4, 17.53], [-0.13, 1.44, 17.07], [-7.33, 1.44, 19.83], [-7.24, 4.23, 19.57], [-1.54, 4.24, 31.64], [-2.98, 2.84, 29.77], [-1.54, 4.24, 27.77], [-2.98, 2.84, 25.77], [-1.54, 4.24, 23.78], [-2.97, 2.84, 21.83], [-7.32, 4.24, 31.64], [-0.1, 2.84, 29.77], [-7.32, 4.24, 27.77], [-0.1, 2.84, 25.77], [-7.33, 4.24, 23.77], [-0.12, 2.85, 21.81], [-4.43, 4.24, 31.64], [-5.87, 2.84, 29.77], [-4.43, 4.24, 27.77], [-5.88, 2.84, 25.76], [-4.43, 4.24, 23.77], [-5.88, 2.85, 21.84], [-1.54, 1.45, 31.64], [-2.98, 0.05, 29.77], [-1.54, 1.45, 27.77], [-2.98, 0.05, 25.77], [-1.54, 1.45, 23.78], [-2.97, 0.05, 21.83], [-7.32, 1.45, 31.64], [-0.1, 0.05, 29.77], [-7.32, 1.45, 27.77], [-0.1, 0.05, 25.77], [-7.33, 1.45, 23.77], [-0.12, 0.04, 21.81], [-4.43, 1.45, 31.64], [-5.87, 0.05, 29.77], [-4.43, 1.45, 27.77], [-5.88, 0.05, 25.77], [-4.43, 1.45, 23.77], [-5.88, 0.05, 21.84]], "largest_force_eV_per_A": 0.014}, "notes_on_the_results": {"warnings": ["The joined cell has rearranged, moving an atom of Au in AuSn by 2.5 Å, and another search could end elsewhere.", "The crystals have begun to react or mix, and the values include that. These atoms have lost at least half of their shortest bonds to their own crystal, and are bonded to the other: 2 Sn of AuSn (from Au to Ti)."]}, "run_times": ["structure search with the learned potential PET-MAD and D3 (68 atoms): 192 s on 16 vCPUs (AMD EPYC).", "r²SCAN+rVV10 relaxation of a slab in our DFT code, 5 runs (32 to 68 atoms): 36 to 278 s each on 16 vCPUs (AMD EPYC, Intel Xeon).", "r²SCAN+rVV10 single point of a slab in our DFT code, 5 runs (32 to 68 atoms): 38 to 161 s each on 16 vCPUs (AMD EPYC, Intel Xeon)."]}